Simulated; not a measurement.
{"formula": "ErAgS2", "space_group": "I4_1md", "property": "large polarons", "method": {"name": "r²SCAN, by Fröhlich's model and Feynman's solution of it, from the band masses, the Born charges and the vibrations at Γ", "program": "our DFT code", "known_error": "In our tests on six simple semiconductors and halides, the electrons' coupling lay within 20% of the value that follows from measurements in five (listed by Devreese, arXiv:cond-mat/0004497) and was half of it in CuCl (whose measured phonon we took from memory), and holes, edges of d or f bands and compounds of Pb, Bi or Po weren't tested; none of those tests used our PAW files with 4f in the core."}, "notes": ["With 4f held in the core, the band edges are those of the other electrons, and the real crystal may have a 4f level between them.", "Masses are in electron masses, at the polar phonons' energy from each band edge, and α is the Fröhlich coupling. The model leaves out short-range forces, which can trap a carrier whatever its α.", "Here k is in the reciprocal vectors of the cell that is given.", "The remaining notes are on the crystal's structure and ground state.", "A real form can lie above another if it is made at high pressure or temperature. DFT can also misrank two forms, as r²SCAN puts rutile above anatase, and hcp Co above bcc.", "Er is calculated as trivalent, with its 4f electrons held in the core, so their moment and levels are left out. Its PAW file is pslibrary's, regenerated with an added f projector that was set by agreement with VASP.", "r²SCAN puts Cu's and Ag's filled d levels too high, so such a compound's gap is typically 0.6 to 1.1 eV too narrow, and can close."], "caution": "Some of these results are doubtful; see the notes after them.", "values": {"electron_frohlich_coupling": null, "electron_polaron_binding_meV": null, "electron_polaron_mass_m_e": null, "hole_frohlich_coupling": null, "hole_polaron_binding_meV": null, "hole_polaron_mass_m_e": null, "mean_longitudinal_polar_phonon_meV": null}, "structure": {"cell": {"a": 5.374, "c": 11.9}, "sites": [["Ag", "4a", 0, 0, 0], ["Er", "4a", 0, 0, 0.462], ["S", "4a", 0, 0, 0.2318], ["S", "4a", 0, 0, 0.6878]], "relaxed_in": "r²SCAN", "starting_structure": "a calculated one from the Materials Project"}, "ground_state": {"method": "r²SCAN", "program": "our DFT code", "energy_above_hull_meV_per_atom": 18, "magnetic_order_without_4f_moments": "none"}, "notes_on_the_results": {"notes": ["A polar vibration is so soft that the coupling depends on small errors in the forces. The lowest polar one lies at 9 cm⁻¹, and its kinetic energy is 87% Ag. Adding (2.5 meV)² to the square of each vibration's energy changes the coupling by more than our limit of 8%.", "ε∞ is 6.88 and ε₀ is too large to be sure of, and 1/ε∞ − 1/ε₀, as a mean over directions, is 0.103. The longitudinal polar modes that screen most lie between 1 and 40 meV. One mean stands for them only roughly. Of all this, only ε∞ counts as a value.", "Electrons, at Γ: the conductivity mass is 0.28, and α uses ⟨√m⟩² = 0.28. Summed over the polar modes, α is 1.59, and with a mean phonon of 21 meV the length √(ħ/2mω) is 25.5 Å. The polaron is bound by 34.3 meV, and its mass is 0.37. None of these numbers for the electrons counts as a value, since they rest on that soft vibration.", "Holes, at the zone-boundary point k = (0.5, 0.5, 0): the conductivity mass is 0.59, and α uses ⟨√m⟩² = 0.64, over 2 bands. Summed over the polar modes, α is 2.36, and with a mean phonon of 22 meV the length √(ħ/2mω) is 16.5 Å. The polaron is bound by 52.8 meV, and its mass is 1.0. With the band's anisotropy, the coupling is taken to add to the polaron's mass as α = 2.78 would in a round band. The bands' mixing, which is left out, would make the polaron heavier. By direction and band, the masses run from about 0.25 to 2.6 or more, so one mass stands for them only roughly. None of these numbers for the holes counts as a value, since they rest on that soft vibration.", "The lowest vibration at Γ, at 9 cm⁻¹, is too near zero to tell whether the crystal would distort.", "With so narrow a calculated gap, ε∞ and a light band's mass can be far off, and the polarons' values with them.", "The remaining notes are on the crystal's structure and ground state.", "The crystal lies 18 meV per atom above another structure of this formula, one built by analogy in space group Pnma."]}, "run_times": {"this_property": ["Our DFT code, r²SCAN DFPT Γ-point phonons, permittivity and Born charges with their ground state (8 atoms, 75 k-points, 144-point k-mesh for the field's response in a reduced basis, 672-point k-mesh for the sum of the electric susceptibility): 2.3 min on 16 vCPUs (AMD EPYC).", "Our DFT code, r²SCAN DFPT Γ-point phonons with their ground state (8 atoms, 392 k-points): 4.2 min on 16 vCPUs (AMD EPYC).", "Our DFT code, r²SCAN single point with band energies, 2 runs (8 atoms, 75 k-points): 14 s (bands at 49 k-points) and 14 s (bands at 42 k-points) on 4 vCPUs (AMD EPYC).", "Together these used 1.7 vCPU-hours."]}}